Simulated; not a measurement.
{"formula": "CdPoAt", "space_group": "C2/m", "property": "relaxed structure and formation energy", "method": {"name": "r²SCAN+rVV10", "program": "our DFT code", "known_error": "On layered crystals in our tests, it missed measured formation enthalpies by 0.08 eV per atom and volumes by 1.9% on average."}, "notes": ["A learned potential took the relaxation's first steps, and DFT finished it. No distortion of lower symmetry was looked for, except any that an order of spins or orbitals brings, so the crystal may be unstable against one.", "The values with spin–orbit coupling rest on a further run, with no atom moved. All the others leave it out. In our tests on six compounds, our DFT code and VASP differed by 0.01 eV per atom on average in the coupling's effect on the formation energy.", "The hull is built from a list of measured and predicted phases of these elements, in the same method. Most of those were relaxed by a learned potential and then loosely by DFT, which in a few left the potential's cell as it was.", "The density takes Po's mass number as 209.", "Our list of phases has no other structure of this formula, so none was compared.", "Nearly all the compounds of At and Po from which the hull is built are copies of like elements' compounds, so a missing competing phase is likelier than usual.", "Spin–orbit coupling, left out unless a result names it, is strong in At. In our r²SCAN tests it raised four astatides' formation energies by 0.2 eV per At atom, lowered KAtF₄'s by as much, and narrowed the astatides' gaps by up to 0.9 eV.", "Its two gaps alone don't show whether spin–orbit coupling has inverted the bands.", "Without spin–orbit coupling, the gap in r²SCAN+rVV10 of a compound of Pb, Bi or Po can be far wider than the real one, as it is in PbTe and Bi₂Te₃.", "With spin–orbit coupling a gap in r²SCAN+rVV10 is usually too narrow, unless the bands are inverted, so it needn't be nearer the real one than the gap without."], "caution": "Some of these results are doubtful; see the notes after them.", "structure": {"cell": {"a": 13.13, "b": 4.581, "c": 8.003, "beta": 96.28}, "sites": [["Cd", "4i", 0.0652, 0, 0.2865], ["Po", "4i", 0.3925, 0, 0.9165], ["At", "4i", 0.151, 0, 0.6411]], "relaxed_in": "r²SCAN+rVV10", "before_relaxation": {"source": "a guess, made by putting other elements into another crystal's structure, with its cell estimated from like compounds, by learned potentials and a fit to DFT's volumes", "space_group": "C2/m", "cell": {"a": 13.323, "b": 4.682, "c": 8.126, "beta": 99.62}, "sites": [["Cd", "4i", 0.0578, 0, 0.279], ["Po", "4i", 0.3949, 0, 0.9034], ["At", "4i", 0.1516, 0, 0.6398]]}}, "values": {"formation_energy_eV_per_atom": -0.34, "energy_above_hull_meV_per_atom": 25, "band_gap_eV": 0.65, "gap_is_direct": false, "least_direct_gap_eV": 0.92, "density_g_per_cm3": 7.38, "volume_Å3_per_atom": 39.87, "magnetic_order": "none", "formation_energy_with_spin_orbit_eV_per_atom": -0.251, "band_gap_with_spin_orbit_eV": 0.43, "least_direct_gap_with_spin_orbit_eV": 0.66, "dimensions_of_bonding": 2, "is_polar": false, "nearest_neighbours_Å": {"Cd–Po": 2.9, "Cd–At": 2.94}, "neighbours": {"Cd": "2 Po at 2.90 Å and 2 At at 2.94 and 2.96 Å [2 more At at 4.36 Å]", "Po": "2 Cd at 2.90 Å, 1 Po at 2.99 Å and 1 At at 3.66 Å [2 more At at 4.31 Å]", "At": "2 Cd at 2.94 and 2.96 Å (85° apart) and 1 Po at 3.66 Å"}, "shortest_distances_of_other_pairs_Å": {"Cd–Cd": 3.99}, "lowest_mixture_of_other_formulas": [{"formula": "CdAt2", "space_group": "R-3m", "share_of_atoms": 0.5, "formation_energy_eV_per_atom": -0.52, "structure_is_by_analogy": true}, {"formula": "CdPo", "space_group": "F-43m", "share_of_atoms": 0.333, "formation_energy_eV_per_atom": -0.304}, {"formula": "Po", "space_group": "P3_221", "share_of_atoms": 0.167, "formation_energy_eV_per_atom": -0.024, "lies_below_the_elements_reference": true, "structure_is_by_analogy": true}], "energy_above_that_mixture_meV_per_atom": 25}, "notes_on_the_results": {"notes": ["With a gap as narrow as this crystal's, r²SCAN+rVV10 can put the wrong valley lowest, as it does in Ge.", "The strongest bonds, judged by their lengths, form layers, and the shortest contact between those is Po–At at 3.66 Å.", "The formation energy is relative to hcp Cd, simple cubic Po and solid At₂ (a calculated form, as the solid has never been made).", "The relaxed crystal is itself among the listed phases, one built by analogy with a form of CdTeI.", "Polonium and astatine have no stable isotopes, so this crystal is radioactive.", "No moments survive from a start with parallel spins.", "The band gap is indirect, from the zone-boundary point k = (1, 0, −0.5) to a point near k = (0.49, 0, 0.13). The least direct gap lies at a point near k = (0.52, 0, 0.1). Here k is in the reciprocal axes of the conventional cell."]}, "run_times": {"relaxation_and_ground_state": ["The learned potential PET-MAD, first guess at the structure, which DFT may not use (6 atoms): 9 s on 4 vCPUs (Intel Xeon).", "Our DFT code, r²SCAN+rVV10 single point, 2 runs (6 atoms): 33 s (60 k-points) and 60 s (45 k-points, spin-polarised) on 4 vCPUs (Intel Xeon).", "Our DFT code, r²SCAN+rVV10 relaxation, unconverged (6 atoms, 45 k-points, 31 steps): 8.5 min on 4 vCPUs (Intel Xeon).", "Our DFT code, r²SCAN+rVV10 relaxation (6 atoms, 45 k-points, 2 steps): 43 s on 4 vCPUs (Intel Xeon).", "Our DFT code, r²SCAN+rVV10 relaxation, 2 runs (6 atoms): 31 s (80 k-points, 4 steps) and 1.9 min (192 k-points, 12 steps) on 16 vCPUs (Intel Xeon).", "Our DFT code, r²SCAN+rVV10 single point with band energies (6 atoms, 108 k-points, bands at 159 k-points): 30 s on 16 vCPUs (Intel Xeon).", "Our DFT code, r²SCAN+rVV10 single point with band energies, 2 runs (6 atoms, 108 k-points): 57 s (bands at 44 k-points) and 60 s (bands at 38 k-points) on 4 vCPUs (Intel Xeon).", "Our DFT code, r²SCAN+rVV10+SOC single point with band energies, 2 runs (6 atoms, 60 k-points): 97 s (bands at 13 k-points) and 7.5 min (with a search for the band edges over many further k-points) on 16 vCPUs (Intel Xeon).", "Together these used 4.0 vCPU-hours."]}}